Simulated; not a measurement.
{"formula": "BaSi6ON8", "space_group": "Imm2", "property": "phonon spectrum", "method": {"name": "harmonic phonons by finite displacements in r²SCAN", "program": "The DFT code for the forces and phonopy 4.13 for the interpolation, with our own scripts for the force constants and sums", "known_error": "In our tests of r²SCAN on insulators without moments, the highest optical frequency at Γ, without any longitudinal shift, was typically 1.3% from the measured one (91 crystals) and the entropy at 298 K 1.2% (62), with nine in ten within about 6 and 4%, but one soft polar mode was 30% too low."}, "notes": ["The force constants are from frozen waves at 5 distinct wavevectors, on a superlattice that is at least 9 Å across.", "The LO–TO splitting is from Born charges and ε∞ found by perturbation theory with r²SCAN.", "The optical frequencies at Γ are without the shift of the longitudinal modes.", "On a superlattice under 10 Å across the displacements may be off by 5% or more, since it has few of the long waves on which they rest.", "The sums over the modes are given whether or not the crystal survives to each temperature, and leave out anharmonicity and thermal expansion.", "An instability between the calculated wavevectors could be missed, as could a weak one to a uniform strain.", "The Debye temperature is that of a Debye spectrum with the same mean frequency, and can lie far from the usual one, which rests on the sound waves.", "The dispersion's lines are in the reciprocal axes of the conventional cell, and run from Γ up to the wave that doubles the primitive cell. A point with * is interpolated, which is least sure for the lowest branches, and can make a real mode imaginary. At ζ = 0 the longitudinal modes have their shift for that direction. On a superlattice under 10 Å across, a low mode with * can be off by half or more, as one was in our test of HfVGe.", "Wavevectors q are in the reciprocal axes of the conventional cell. After ≡ comes the shortest equivalent one.", "The remaining notes are on the crystal's structure and ground state.", "The gap in r²SCAN is typically 20 to 30% too narrow, by our tests."], "values": {"has_imaginary_modes": false, "highest_frequency_cm-1": 1238, "optical_frequencies_at_gamma_cm-1": [76, 77, 78, 192, 247, 266, 280, 290, 328, 336, 342, 349, 356, 386, 397, 399, 433, 443, 460, 484, 495, 516, 529, 592, 638, 640, 677, 679, 689, 766, 832, 850, 853, 860, 875, 913, 924, 927, 972, 973, 980, 998, 1103, 1146, 1157], "highest_longitudinal_frequency_at_gamma_cm-1": 1238, "frequencies_at_zone_boundary_cm-1": {"q = (1/2, 1/2, 0)": [59, 63, 86, 139, 153, 173, 175, 207, 227, 251, 268, 284, 329, 333, 348, 382, 396, 403, 419, 428, 453, 457, 468, 503, 514, 571, 596, 622, 657, 660, 682, 726, 736, 842, 845, 860, 870, 903, 906, 925, 933, 962, 985, 1006, 1042, 1114, 1144, 1206], "q = (0, 0, 1) ≡ (0, 1, 0)": [59, 68, 75, 77, 118, 184, 201, 226, 237, 243, 248, 279, 311, 322, 344, 383, 411, 420, 429, 451, 455, 488, 492, 493, 526, 532, 553, 618, 635, 666, 705, 723, 766, 828, 835, 846, 884, 885, 904, 908, 948, 955, 972, 1031, 1079, 1095, 1111, 1230], "q = (0, 1/2, 1/2)": [63, 66, 85, 140, 192, 212, 215, 226, 229, 259, 285, 318, 329, 341, 354, 367, 374, 393, 397, 417, 436, 450, 455, 490, 513, 576, 592, 613, 630, 657, 713, 726, 758, 817, 826, 886, 888, 891, 893, 951, 966, 974, 1005, 1006, 1044, 1115, 1138, 1146], "q = (1/2, 0, 1/2)": [63, 66, 83, 182, 188, 225, 232, 232, 254, 258, 267, 290, 323, 336, 338, 355, 370, 393, 401, 412, 446, 452, 479, 514, 533, 533, 554, 577, 664, 681, 718, 730, 750, 819, 830, 871, 882, 894, 912, 949, 961, 982, 995, 1010, 1050, 1109, 1136, 1148]}, "dispersion_cm-1": {"(ζ, 0, 0)": {"ζ = 0": [0, 0, 0, 76, 78, 97, 192, 247, 266, 280, 290, 328, 336, 342, 349, 356, 397, 399, 412, 443, 444, 460, 484, 497, 516, 529, 592, 638, 642, 677, 686, 689, 766, 832, 853, 860, 875, 910, 913, 927, 956, 972, 980, 998, 1069, 1103, 1146, 1157], "ζ = 1/2*": [63, 67, 74, 133, 151, 165, 190, 213, 227, 229, 270, 303, 304, 345, 364, 382, 385, 422, 423, 442, 443, 465, 471, 494, 512, 540, 607, 614, 655, 662, 682, 725, 744, 839, 847, 852, 881, 896, 917, 918, 946, 960, 974, 1027, 1068, 1100, 1119, 1202], "ζ = 1": [59, 68, 75, 77, 118, 184, 201, 226, 237, 243, 248, 279, 311, 322, 344, 383, 411, 420, 429, 451, 455, 488, 492, 493, 526, 532, 553, 618, 635, 666, 705, 723, 766, 828, 835, 846, 884, 885, 904, 908, 948, 955, 972, 1031, 1079, 1095, 1111, 1230]}, "(0, ζ, 0)": {"ζ = 0": [0, 0, 0, 77, 78, 100, 192, 247, 266, 280, 290, 328, 336, 342, 349, 356, 386, 397, 399, 433, 443, 484, 491, 495, 516, 529, 617, 638, 640, 678, 679, 689, 766, 832, 850, 853, 860, 887, 913, 924, 927, 973, 980, 998, 1029, 1132, 1146, 1238], "ζ = 1/2*": [61, 62, 81, 83, 89, 172, 185, 201, 244, 254, 281, 298, 323, 336, 355, 376, 388, 394, 425, 441, 458, 467, 493, 493, 529, 539, 582, 630, 641, 671, 697, 699, 767, 833, 840, 849, 872, 891, 906, 917, 941, 954, 984, 1005, 1054, 1124, 1126, 1233], "ζ = 1": [59, 68, 75, 77, 118, 184, 201, 226, 237, 243, 248, 279, 311, 322, 344, 383, 411, 420, 429, 451, 455, 488, 492, 493, 526, 532, 553, 618, 635, 666, 705, 723, 766, 828, 835, 846, 884, 885, 904, 908, 948, 955, 972, 1031, 1079, 1095, 1111, 1230]}, "(0, 0, ζ)": {"ζ = 0": [0, 0, 0, 76, 77, 94, 192, 247, 273, 280, 290, 328, 336, 342, 356, 356, 386, 397, 399, 433, 460, 461, 494, 495, 523, 529, 592, 640, 642, 677, 679, 691, 768, 832, 850, 860, 875, 899, 924, 927, 972, 973, 980, 997, 1058, 1103, 1146, 1157], "ζ = 1/2*": [63, 66, 85, 170, 188, 204, 206, 228, 258, 260, 288, 297, 315, 337, 347, 359, 367, 390, 412, 418, 428, 459, 460, 499, 531, 544, 607, 623, 624, 645, 714, 727, 759, 815, 828, 883, 883, 896, 897, 945, 971, 978, 1002, 1007, 1049, 1115, 1122, 1157], "ζ = 1": [59, 68, 75, 77, 118, 184, 201, 226, 237, 243, 248, 279, 311, 322, 344, 383, 411, 420, 429, 451, 455, 488, 492, 493, 526, 532, 553, 618, 635, 666, 705, 723, 766, 828, 835, 846, 884, 885, 904, 908, 948, 955, 972, 1031, 1079, 1095, 1111, 1230]}}, "density_of_states": {"bin_width_cm-1": 100, "percent_of_modes": [7, 7, 11, 12, 13, 6, 7, 5, 11, 10, 4, 6, 1]}, "mean_frequency_cm-1": 570, "mean_frequency_by_element_cm-1": {"Ba": 74, "Si": 547, "O": 539, "N": 653}, "debye_temperature_of_the_mean_frequency_K": 1094, "widest_gap_cm-1": 43, "branch_groups": [{"branches": 33, "range_cm-1": [0, 772], "kinetic_energy_percent": {"Si": 45, "N": 39}}, {"branches": 12, "range_cm-1": [815, 1079], "kinetic_energy_percent": {"N": 79, "Si": 21}}, {"branches": 3, "range_cm-1": [1095, 1238], "kinetic_energy_percent": {"N": 57, "O": 25, "Si": 19}}], "zero_point_energy_meV_per_atom": 106.0, "vibrational_free_energy_meV_per_atom": {"50 K": 106, "100 K": 105, "200 K": 100, "298 K": 89, "600 K": 30, "1000 K": -99}, "vibrational_entropy_J_per_K_mol_atoms": {"50 K": 0.9, "100 K": 2.8, "200 K": 7.7, "298 K": 12.5, "600 K": 24.9, "1000 K": 36.3}, "isochoric_heat_capacity_J_per_K_mol_atoms": {"50 K": 1.7, "100 K": 4.4, "200 K": 10.0, "298 K": 14.3, "600 K": 20.8, "1000 K": 23.2}, "isochoric_specific_heat_at_298_K_J_per_g_K": 0.526, "mean_on_site_force_constant_N_per_m": {"Ba": 57, "Si": 603, "O": 412, "N": 433}, "rms_displacement_along_one_axis_at_298_K_Å": {"Ba": 0.105, "Si": 0.053, "O": 0.079, "N": 0.069}, "rms_displacement_along_one_axis_at_0_K_Å": {"Ba": 0.042, "Si": 0.038, "O": 0.056, "N": 0.051}, "rms_displacement_by_axis_at_298_K_Å": {"Ba": {"a": 0.108, "b": 0.106, "c": 0.099}, "Si": {"a": 0.053, "b": 0.054, "c": 0.052}, "O": {"a": 0.091, "b": 0.053, "c": 0.087}, "N": {"a": 0.067, "b": 0.073, "c": 0.066}}}, "structure": {"cell": {"a": 8.12, "b": 9.717, "c": 4.841}, "sites": [["Ba", "2a", 0, 0, 0], ["Si", "4d", 0, 0.339, 0.4615], ["Si", "8e", 0.1959, 0.3406, 0.9653], ["O", "2b", 0, 0.5, 0.379], ["N", "4c", 0.2282, 0, 0.4356], ["N", "4d", 0, 0.3121, 0.8111], ["N", "8e", 0.1747, 0.2776, 0.3037]], "relaxed_in": "r²SCAN", "starting_structure": "a calculated one from the Materials Project"}, "ground_state": {"method": "r²SCAN", "program": "dft", "energy_above_hull_meV_per_atom": 0, "magnetic_order": "none"}, "notes_on_the_results": {"notes": ["The zone's boundary is listed only where a wave doubles the cell. The softest mode there has 97% of its kinetic energy on Ba. Ba moves furthest."]}, "run_times": {"this_property": ["r²SCAN single point, 29 runs (16 atoms, 64 k-points): 14 to 26 s each on 4 vCPUs (AMD EPYC), summing to 7.6 min.", "r²SCAN single point, 91 runs (32 atoms, 32 k-points): 9 to 14 s each on 16 vCPUs (AMD EPYC), summing to 17 min.", "r²SCAN DFPT permittivity and Born charges with their ground state (16 atoms, 45 k-points, further k-points of its own for the field's response): 12 s on 16 vCPUs (AMD EPYC).", "phonopy, phonon spectrum and thermal properties from given force constants (16 atoms): 14 s on 4 vCPUs (Intel Xeon).", "phonopy, phonon density of states from given force constants (16 atoms): 6 s on 4 vCPUs (Intel Xeon).", "phonopy, phonon dispersion from given force constants (16 atoms): 3 s on 4 vCPUs (Intel Xeon).", "Together these used 5.0 vCPU-hours."]}}